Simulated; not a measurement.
{"formula": "Sc2Mn3Fe", "space_group": "Cmcm", "property": "plasma frequency and Fermi velocity", "method": {"name": "r²SCAN", "program": "The DFT code and BoltzTraP2 26.3.1", "known_error": "In our tests on 28 metals, its plasma frequencies missed the measured ones by 13% in the median and were mostly too high, most of all in the magnets Fe and FeSn, at 1.7 and 2.6 times the measured."}, "notes": ["BoltzTraP2 interpolated the bands from 475 irreducible k-points. The sums over the Fermi surface are at 300 K, without spin–orbit coupling. The plasma frequency is Drude's, unscreened. All electrons are taken to have one mean free path λ, which isn't calculated. Correlations that make electrons heavier are left out.", "These are the figures of the magnetic order that is given, and can change much with that order.", "The remaining notes are on the crystal's structure and ground state.", "r²SCAN puts the magnetic metals Cr, Fe and Co too low in energy beside many of their compounds, so one that has been made can seem unstable, most of all where that element is among its competing phases.", "A non-collinear magnetic order, of which none was calculated, may be lower.", "r²SCAN can give a metal moments that are too large, or that the real one lacks, and can choose the wrong order.", "r²SCAN's large moments on Mn made several metals' volumes over 5% too large in our tests."], "caution": "The crystal's structure or ground state is in some doubt; see the notes after the results.", "structure": {"cell": {"a": 5.31, "b": 8.63, "c": 8.369}, "sites": [["Sc", "8f", 0, 0.3383, 0.0615], ["Mn", "4c", 0, 0.8407, 0.25], ["Mn", "8g", 0.2484, 0.0957, 0.25], ["Fe", "4a", 0, 0, 0]], "relaxed_in": "r²SCAN", "starting_structure": "a calculated one from the Alexandria database"}, "values": {"plasma_frequency_eV": 2.13, "rms_fermi_velocity_1e5_m_per_s": 2.36, "resistivity_times_mean_free_path_1e-16_ohm_m2": 28.3, "lowest_plasma_frequency_eV": 1.71, "highest_plasma_frequency_eV": 2.33, "resistivity_times_mean_free_path_along_best_axis_1e-16_ohm_m2": 24.0, "resistivity_times_mean_free_path_along_worst_axis_1e-16_ohm_m2": 42.9, "spin_polarisation_of_current_percent": 38}, "ground_state": {"method": "r²SCAN", "program": "dft", "energy_above_hull_meV_per_atom": 70, "magnetic_order": "ferrimagnetic", "kind_of_order_is_decided_in_this_method": false}, "notes_on_the_results": {"notes": ["The plasma frequency is 2.33 eV along a, 2.28 along b and 1.71 along c, with a root mean square of 2.13.", "The resistivity times λ is 24.0 × 10⁻¹⁶ Ω m² along a, 24.5 along b and 42.9 along c, with a harmonic mean of 28.3.", "The mean plasma frequency is 1.77 eV for the majority spin and 1.18 eV for the minority spin, which add in squares. In these sums the two spins have 0.25 and 0.25 states per eV and atom, with root-mean-square velocities of 2.77 and 1.86 × 10⁵ m/s. With one relaxation time, the current's spin polarisation is 38%, in favour of the majority spin.", "The remaining notes are on the crystal's structure and ground state.", "The crystal's relaxation began in space group P6_3/mmc with 12 atoms in the primitive cell, and didn't keep that symmetry.", "The magnetic order is undecided, since the lowest states are too close to rank with confidence."]}, "run_times": {"this_property": ["r²SCAN single point with band energies, 6 runs (12 atoms, 500 k-points, spin-polarised): from 27 s (bands at 78 k-points) to 48 s (bands at 320 k-points) on 16 vCPUs (AMD EPYC), summing to 3.5 min.", "BoltzTraP2, band interpolation and Boltzmann transport, 3 runs (12 atoms): from 7 s (21 bands, 78 irreducible k-points) to 7 s (20 bands, 475 irreducible k-points) on 4 vCPUs (AMD EPYC), summing to 21 s.", "Together these used 58 vCPU-minutes."]}}